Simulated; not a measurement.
{"formula": "Ca4Ag3Sn", "space_group": "Pmm2", "property": "electric field gradients and quadrupole couplings", "method": {"name": "r²SCAN", "program": "dft", "known_error": "In our tests on 74 crystals, 83 quadrupole couplings of various elements lay typically 10% from the measured ones, and within 25% four times in five, though small ones can be far off."}, "notes": ["The gradients are for atoms at rest. Vzz is the tensor's principal value of largest size. A coupling is the size of eQVzz/h, for the isotope's tabulated quadrupole moment Q (Stone, IAEA, INDC(NDS)-0833, 2021). A site's number counts its element's sites in the structure's order.", "Spin–orbit coupling is left out, which can move the gradients at and beside Sn. In our tests it moved some heavy elements' by next to nothing, and Bi's in Bi₂Se₃ by over half."], "caution": "Some of these results are doubtful; see the notes after them.", "structure": {"cell": {"a": 4.017, "b": 4.761, "c": 11.496}, "sites": [["Ca", "1a", 0, 0, 0], ["Ca", "1b", 0, 0.5, 0.2909], ["Ca", "1c", 0.5, 0, 0.5013], ["Ca", "1d", 0.5, 0.5, 0.7827], ["Ag", "1a", 0, 0, 0.7133], ["Ag", "1b", 0, 0.5, 0.5728], ["Ag", "1c", 0.5, 0, 0.2197], ["Sn", "1d", 0.5, 0.5, 0.0663]], "relaxed_in": "r²SCAN", "starting_structure": "a calculated one from the Alexandria database"}, "values": {"sites": {"Ca1": {"Vzz_1e21_V_per_m2": 1.47, "asymmetry": 0.28, "Vzz_axis": "along c (towards a neighbouring Ag)", "isotope": "43Ca", "quadrupole_coupling_size_MHz": 1.45, "highest_NQR_line_MHz": 0.309}, "Ca2": {"Vzz_1e21_V_per_m2": 0.66, "asymmetry": 0.32, "Vzz_axis": "along a", "isotope": "43Ca", "quadrupole_coupling_size_MHz": 0.647, "highest_NQR_line_MHz": 0.137}, "Ca3": {"Vzz_1e21_V_per_m2": 0.5, "asymmetry": 0.63, "Vzz_axis": "along b", "isotope": "43Ca", "quadrupole_coupling_size_MHz": 0.49, "highest_NQR_line_MHz": 0.101}, "Ca4": {"Vzz_1e21_V_per_m2": -0.99, "asymmetry": 0.18, "Vzz_axis": "along c (towards a neighbouring Sn)", "isotope": "43Ca", "quadrupole_coupling_size_MHz": 0.979, "highest_NQR_line_MHz": 0.209}, "Ag1": {"Vzz_1e21_V_per_m2": -5.15, "asymmetry": 0.98}, "Ag2": {"Vzz_1e21_V_per_m2": 4.45, "asymmetry": 0.87}, "Ag3": {"Vzz_1e21_V_per_m2": 9.13, "asymmetry": 0.46}, "Sn": {"Vzz_1e21_V_per_m2": 13.8, "asymmetry": 0.28}}}, "ground_state": {"method": "r²SCAN", "program": "dft", "energy_above_hull_meV_per_atom": 64, "magnetic_order": "none"}, "notes_on_the_results": {"notes": ["At Ca3, a coarser mesh of k-points changes the gradient by 6%.", "At Ag1, Ag2, Ag3 and Sn, a coarser mesh of k-points may change the gradient by up to a quarter, or by 0.04 × 10²¹ V/m² where it is small.", "Where the asymmetry is near 1, Vzz's sign and axis say little.", "The remaining notes are on the crystal's structure and ground state.", "Another structure of this formula, one from Alexandria in space group R-3m, lies 29 meV per atom below the crystal."]}, "run_times": {"this_property": ["r²SCAN single point with electric field gradients, 2 runs (8 atoms): 22 s (864 k-points) and 31 s (1,680 k-points) on 16 vCPUs (AMD EPYC)."]}}